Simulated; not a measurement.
{"formula": "SiC", "space_group": "P6_3mc", "property": "a dopant's or impurity's charge states, levels and formation energy", "of": {"defect": "interstitial W"}, "series": ["Guests between the atoms in SiC (P6_3mc)", "W between the atoms in different crystals"], "results": {"r²SCAN": {"method": {"name": "r²SCAN supercell at one k-point, searched from several starting structures in PBEsol, with more supplied afterwards, corrected for its size, and set against HSE06's band edges, with the energies of the states that are stable or nearly so from a larger supercell of 184 atoms", "program": "VASP 6.6.1 for the supercells and the alignment of the band edges, and our DFT code for the host's permittivities, gap in HSE06 and competing phases, with our own scripts for the search, the relaxations and the size correction", "known_error": "As it's run here, against 10 measured levels of interstitials (all in Si or Ge), this method was 0.08 eV off on average, or 7% of the gap (18% at worst), where guessing mid-gap is 27% off. Any that it didn't find in the gap (2) count as at its edge. That passed our mark. As it's run here, against 33 measured levels of 4d and 5d metals on a site (21 in Si or Ge), this method was 0.18 eV off on average, or 14% of the gap (35% at worst), and mostly too high, where guessing mid-gap is 26% off. Any that it didn't find in the gap (5) count as at its edge. That passed our mark. The tests of the method as it's run here weren't blind: the calculation, and our rules for which values count, were refined after results on those cases had been seen, though nothing was fitted to them. Formation energies were checked only for 8 interstitial 3d metals in Si, and were 0.43 eV (16%) from measured ones on average, and mostly too low.", "formation_energies": "They are VASP's, all lowered by 0.12 eV, which is our DFT code's difference from it on single points at a charge of +1, each with its own elements. That is because VASP's PAW files here are lighter."}, "values": {"host_band_gap_in_HSE06_eV": 3.14, "stable_charges": [4, 3, 2, 1, 0], "transition_levels": [{"charges": "+4/+3", "above_valence_band_eV": 0.23, "below_conduction_band_eV": 2.91}, {"charges": "+3/+2", "above_valence_band_eV": 0.71, "below_conduction_band_eV": 2.43}, {"charges": "+2/+1", "above_valence_band_eV": 1.37, "below_conduction_band_eV": 1.77}, {"charges": "+1/0", "above_valence_band_eV": 2.03, "below_conduction_band_eV": 1.11}], "formation_energy_with_fermi_level_at_valence_band_top_eV": {"+5": 6.23, "+4": 6.03, "+3": 6.26, "+2": 6.96, "+1": 8.33, "0": 10.36, "-1": 13.63, "-2": 16.87}, "formation_energy_with_fermi_level_in_mid_gap_eV": 9.9, "growth_for_these_energies": {"favours_the_defect": "most", "chemical_potentials_from_elements_at_0_K_eV": {"W": -0.15}, "in_equilibrium_with": ["solid WC from the Materials Project", "solid WSi₂ from the Materials Project"]}, "unpaired_electrons": {"+4": 0, "+3": 1, "+2": 0, "+1": 1, "0": 0}, "capture_of_a_carrier": {"charge_before": 2, "captures": "electron", "zero_phonon_line_eV": 1.77, "relaxation_energy_eV": 0.44, "mean_phonon_energy_meV": 70, "huang_rhys_factor": null, "classical_barrier_to_nonradiative_capture_eV": 1.01, "emission_peak_if_radiative_eV": 1.33, "emission_width_at_300_K_eV": 0.44}}, "bader_charges": {"method": "Bader's partition of r²SCAN's density in our DFT code, on VASP's structures and spins, in units of e. They are usually much smaller than formal charges.", "by_the_cell's_charge": {"+4": {"guest": 1.15, "nearest_neighbours": [{"element": "Si", "count": 1, "mean_charge": 2.7, "in_the_perfect_crystal": 2.89}, {"element": "C", "count": 3, "mean_charge": -2.44, "in_the_perfect_crystal": -2.89}]}, "+3": {"guest": 0.83, "nearest_neighbours": [{"element": "Si", "count": 3, "mean_charge": 2.75, "in_the_perfect_crystal": 2.89}, {"element": "C", "count": 5, "mean_charge": -2.61, "in_the_perfect_crystal": -2.89}]}, "+2": {"guest": 0.4, "nearest_neighbours": [{"element": "Si", "count": 5, "mean_charge": 2.78, "in_the_perfect_crystal": 2.89}, {"element": "C", "count": 6, "mean_charge": -2.66, "in_the_perfect_crystal": -2.89}]}, "+1": {"guest": 0.22, "nearest_neighbours": [{"element": "Si", "count": 6, "mean_charge": 2.79, "in_the_perfect_crystal": 2.89}, {"element": "C", "count": 6, "mean_charge": -2.71, "in_the_perfect_crystal": -2.89}]}, "0": {"guest": 0.05, "nearest_neighbours": [{"element": "Si", "count": 6, "mean_charge": 2.75, "in_the_perfect_crystal": 2.89}, {"element": "C", "count": 6, "mean_charge": -2.75, "in_the_perfect_crystal": -2.89}]}}}, "second_code": {"method": "Our DFT code repeated the stable states in r²SCAN as single points on VASP's structures and spins, with its own PAW files and its own energies of the elements. It then searched each for a lower electronic state, with the spin free and the atoms held. The structures, the band edges, any change in a larger supercell and any hydrogen-like estimate are taken from the first calculation, so those aren't checked.", "levels_above_valence_band": {"(+4/+3)": {"VASP_eV": 0.23, "dft_eV": 0.26, "difference_as_percent_of_the_gap": 0.8}, "(+3/+2)": {"VASP_eV": 0.71, "dft_eV": 0.72, "difference_as_percent_of_the_gap": 0.4}, "(+2/+1)": {"VASP_eV": 1.37, "dft_eV": 1.35, "difference_as_percent_of_the_gap": -0.5}, "(+1/0)": {"VASP_eV": 2.03, "dft_eV": 2.03, "difference_as_percent_of_the_gap": 0.1}}, "formation_energy_from_the_elements_in_mid_gap": {"VASP_eV": 9.87, "dft_eV": 9.75, "difference_as_percent": -1.2}, "search_by_charge": {"+4": "It found no state more than 0.05 eV lower.", "+3": "It found no state more than 0.05 eV lower.", "+2": "It found no state more than 0.05 eV lower.", "+1": "It found no state more than 0.05 eV lower.", "0": "It found no state more than 0.05 eV lower."}}, "g0w0": {"method": "Our DFT code ran G₀W₀ from r²SCAN, without spin–orbit coupling, on the host's own cell, with a k-mesh of 6×6×2, and on the defect's closed shells, with the supercell's 96 sites and one k-point. A closed shell's quasiparticle gives the level with the atoms held, and our own code corrects that for the cell's size, taking its charge as a point. VASP's energy of the relaxation that follows is added where an electron leaves, and subtracted where one arrives. A level that takes several electrons at once is the mean of its steps. These levels weren't converged in the cell's size or checked against measurements, and a d or f level can depend strongly on the functional from which G₀W₀ starts.", "host's_gap_eV": 3.47, "levels": {"(+4/+3)": {"r²SCAN's_level_as_percent_of_HSE06's_gap": 7, "G₀W₀'s_level_above_its_valence_band_eV": 0.27, "as_percent_of_its_gap": 8, "steps": [{"from_charge": 4, "to_charge": 3, "G₀W₀'s_level_with_the_atoms_held_eV": 0.72, "r²SCAN's_relaxation_energy_eV": 0.51, "change_in_a_larger_supercell_eV": 0.06}]}, "(+3/+2)": {"r²SCAN's_level_as_percent_of_HSE06's_gap": 22, "G₀W₀'s_level_above_its_valence_band_eV": 0.72, "as_percent_of_its_gap": 21, "steps": [{"from_charge": 2, "to_charge": 3, "G₀W₀'s_level_with_the_atoms_held_eV": 0.35, "r²SCAN's_relaxation_energy_eV": 0.37, "change_in_a_larger_supercell_eV": 0.01}]}, "(+2/+1)": {"r²SCAN's_level_as_percent_of_HSE06's_gap": 44, "G₀W₀'s_level_above_its_valence_band_eV": 1.38, "as_percent_of_its_gap": 40, "steps": [{"from_charge": 2, "to_charge": 1, "G₀W₀'s_level_with_the_atoms_held_eV": 1.79, "r²SCAN's_relaxation_energy_eV": 0.44, "change_in_a_larger_supercell_eV": 0.03}]}, "(+1/0)": {"r²SCAN's_level_as_percent_of_HSE06's_gap": 65, "G₀W₀'s_level_above_its_valence_band_eV": 2.06, "as_percent_of_its_gap": 59, "steps": [{"from_charge": 0, "to_charge": 1, "G₀W₀'s_level_with_the_atoms_held_eV": 1.65, "r²SCAN's_relaxation_energy_eV": 0.4, "change_in_a_larger_supercell_eV": 0.01}]}}}}, "HSE06": {"method": {"name": "HSE06 supercell at one k-point, with the atoms relaxed from where r²SCAN left them after a search in PBEsol, and from the structures that were supplied afterwards, and corrected for its size, with r²SCAN's changes of energy in a larger supercell of 184 atoms", "program": "Our DFT code, after the semilocal runs in VASP 6.6.1, with our own scripts for the search, the relaxations and the size correction", "known_error": "As it's run here, against 9 measured levels of interstitials (all in Si or Ge), this method was 0.13 eV off on average, or 12% of the gap (28% at worst), where guessing mid-gap is 26% off. Any that it didn't find in the gap (2) count as at its edge. That missed our pass mark, since it lacked over a fifth of the levels. It gave no value for 1 more. As it's run here, against 33 measured levels of 4d and 5d metals on a site (21 in Si or Ge), this method was 0.12 eV off on average, or 10% of the gap (32% at worst), and mostly too high, where guessing mid-gap is 26% off. Any that it didn't find in the gap (6) count as at its edge. That passed our mark. The tests of the method as it's run here weren't blind: the calculation, and our rules for which values count, were refined after results on those cases had been seen, though nothing was fitted to them."}, "values": {"host_band_gap_eV": 3.14, "stable_charges": [4, 3, 2, 1, 0], "transition_levels": [{"charges": "+4/+3", "above_valence_band_eV": 0.17, "below_conduction_band_eV": 2.97}, {"charges": "+3/+2", "above_valence_band_eV": 0.59, "below_conduction_band_eV": 2.55}, {"charges": "+2/+1", "above_valence_band_eV": 1.2, "below_conduction_band_eV": 1.93}, {"charges": "+1/0", "above_valence_band_eV": 1.93, "below_conduction_band_eV": 1.21}], "capture_of_a_carrier": {"charge_before": 0, "captures": "hole", "zero_phonon_line_eV": 1.93, "relaxation_energy_eV": 0.42, "mean_phonon_energy_meV": 77, "huang_rhys_factor": 5.4, "classical_barrier_to_nonradiative_capture_eV": 1.36, "emission_peak_if_radiative_eV": 1.51, "emission_width_at_300_K_eV": 0.45}}}, "DD-RSH-CAM": {"method": {"name": "DD-RSH-CAM supercell at one k-point, with the atoms relaxed from where r²SCAN left them after a search in PBEsol, and from the structures that were supplied afterwards, and corrected for its size, with r²SCAN's changes of energy in a larger supercell of 184 atoms", "program": "Our DFT code, after the semilocal runs in VASP 6.6.1, with our own scripts for the search, the relaxations and the size correction", "known_error": "As it's run here, against 9 measured levels of interstitials (all in Si or Ge), this method was 0.23 eV off on average, or 20% of the gap (54% at worst), and mostly too high, where guessing mid-gap is 26% off. Any that it didn't find in the gap (2) count as at its edge. That missed our pass mark, since it lacked over a fifth of the levels. It gave no value for 1 more. As it's run here, against 31 measured levels of 4d and 5d metals on a site (21 in Si or Ge), this method was 0.17 eV off on average, or 13% of the gap (32% at worst), and mostly too high, where guessing mid-gap is 25% off. Any that it didn't find in the gap (6) count as at its edge. That passed our mark. It gave no value for 2 more. The tests of the method as it's run here weren't blind: the calculation, and our rules for which values count, were refined after results on those cases had been seen, though nothing was fitted to them."}, "values": {"host_band_gap_eV": 3.34, "stable_charges": [4, 3, 2, 1, 0], "transition_levels": [{"charges": "+4/+3", "above_valence_band_eV": 0.28, "below_conduction_band_eV": 3.06}, {"charges": "+3/+2", "above_valence_band_eV": 0.71, "below_conduction_band_eV": 2.63}, {"charges": "+2/+1", "above_valence_band_eV": 1.31, "below_conduction_band_eV": 2.03}, {"charges": "+1/0", "above_valence_band_eV": 2.06, "below_conduction_band_eV": 1.28}]}}}, "formation_energy_from_the_elements_in_mid_gap": {"about": "The guest comes from its element at 0 K, and any atom that it replaces returns to its own, so no compound limits their chemical potentials. The Fermi level is in the middle of HSE06's gap, and each method has its own lowest charge there. The elements have r²SCAN's structures and magnetic orders in each method, but for weak moments and moves worth under 0.05 eV, and any change that r²SCAN found in a larger supercell is added in each. Unless it's noted otherwise, the r²SCAN and rev-vdW-DF2 values are VASP's, shifted by our DFT code's difference from it on single points in r²SCAN. The HSE06 value comes from the same code and supercells as its levels, with no dispersion forces. The rev-vdW-DF2 value comes from single points in VASP on r²SCAN's structures and spins, at each charge within 0.5 eV of the lowest in r²SCAN. HSE06's and rev-vdW-DF2's formation energies haven't been checked against measurements. HSE06's value rests on elemental W, and a hybrid is poorly suited to a metal with partly filled d bands.", "r²SCAN": {"program": "VASP, shifted towards our DFT code", "charge": 1, "energy_eV": 9.75}, "HSE06": {"program": "our DFT code", "charge": 1, "energy_eV": 9.62, "by_charge_with_fermi_level_at_valence_band_top_eV": {"+4": 6.09, "+3": 6.26, "+2": 6.85, "+1": 8.05, "0": 9.99}}, "rev-vdW-DF2": {"program": "VASP, shifted towards our DFT code", "charge": 1, "energy_eV": 9.7}, "agreement": {"on_the_sign": "they agree", "spread_eV": 0.13, "spread_as_percent_of_the_mean_size": 1}}, "explaining_quantities": {"about": "These are for the first supercell, and the charges that came out stable, except those whose energy is only an estimate. Each functional relaxes from the last one's structure, and stops once it's predicted to gain under 8 meV more (16 in r²SCAN, after its first step), so distances may be a few hundredths of an Å off its own minimum, or still the last one's. One k-point can split bonds that should be equal, by as much as 6% for a soft centre in a narrow gap, and so a splitting of that size doesn't show a real distortion. A guest's move off its site may be false too. Orbitals are Kohn–Sham ones at the supercell's one k-point, which misses the band edges, and count from that functional's own valence-band top with no correction for the cell's charge, so they aren't transition levels. The nearest atoms needn't all be bonded.", "host_band_edges_on_r²SCAN's_structure_with_the_mean_potentials_aligned": {"r²SCAN": {"valence_band_top_eV": 0.0, "conduction_band_bottom_eV": 2.61}, "HSE06": {"valence_band_top_eV": -0.48, "conduction_band_bottom_eV": 2.66}}, "host_static_permittivity_in_r²SCAN_principal_values": [9.8, 9.8, 10.4], "r²SCAN": {"moments_and_shares": "within VASP's atomic spheres", "by_charge": {"+4": {"nearest_atoms_Å": {"C": [1.87, 2.18, 2.18, 2.3, 2.3], "Si": [2.26]}, "largest_move_of_a_host_atom_Å": 0.63, "the_cell's_moment_μB": 0, "highest_filled_orbital": {"eV": 0.02, "percent_on_the_guest": 55}, "lowest_empty_orbital": {"eV": 1.15, "percent_on_the_guest": 58}}, "+3": {"nearest_atoms_Å": {"C": [1.99, 2.18, 2.18, 2.33, 2.33], "Si": [2.25, 2.33, 2.33]}, "largest_move_of_a_host_atom_Å": 0.54, "the_cell's_moment_μB": 1, "moment_on_the_guest_μB": 0.47, "highest_filled_orbital": {"eV": 0.53, "percent_on_the_guest": 55}, "lowest_empty_orbital": {"eV": 1.22, "percent_on_the_guest": 60}}, "+2": {"nearest_atoms_Å": {"C": [2.09, 2.17, 2.21, 2.34, 2.35, 2.42], "Si": [2.24, 2.26, 2.27, 2.49, 2.54]}, "largest_move_of_a_host_atom_Å": 0.44, "the_cell's_moment_μB": 0, "highest_filled_orbital": {"eV": 0.83, "percent_on_the_guest": 58}, "lowest_empty_orbital": {"eV": 1.61, "percent_on_the_guest": 63}}, "+1": {"nearest_atoms_Å": {"C": [2.19, 2.2, 2.2, 2.32, 2.32, 2.33], "Si": [2.23, 2.23, 2.22, 2.53, 2.53, 2.53]}, "largest_move_of_a_host_atom_Å": 0.26, "the_cell's_moment_μB": 1, "moment_on_the_guest_μB": 0.57, "highest_filled_orbital": {"eV": 1.09, "percent_on_the_guest": 59}, "lowest_empty_orbital": {"eV": 1.95, "percent_on_the_guest": 67}}, "0": {"nearest_atoms_Å": {"C": [2.2, 2.21, 2.21, 2.33, 2.33, 2.33], "Si": [2.24, 2.24, 2.25, 2.45, 2.45, 2.45]}, "largest_move_of_a_host_atom_Å": 0.28, "the_cell's_moment_μB": 0, "highest_filled_orbital": {"eV": 1.45, "percent_on_the_guest": 64}, "lowest_empty_orbital": {"eV": 2.94, "percent_on_the_guest": 9}}}}, "HSE06": {"moments_and_shares": "Hirshfeld's and Voronoi's, in our DFT code", "by_charge": {"+4": {"nearest_atoms_Å": {"C": [1.86, 2.16, 2.17, 2.29, 2.29], "Si": [2.26]}, "largest_move_of_a_host_atom_Å": 0.63, "the_cell's_moment_μB": 0, "highest_filled_orbital": {"eV": 0.02, "percent_on_the_guest": 31}, "lowest_empty_orbital": {"eV": 1.9, "percent_on_the_guest": 30}}, "+3": {"nearest_atoms_Å": {"C": [1.98, 2.17, 2.17, 2.31, 2.31], "Si": [2.25, 2.33, 2.33]}, "largest_move_of_a_host_atom_Å": 0.53, "the_cell's_moment_μB": 1, "moment_on_the_guest_μB": 0.42, "highest_filled_orbital": {"eV": 0.61, "percent_on_the_guest": 29}, "lowest_empty_orbital": {"eV": 1.92, "percent_on_the_guest": 31}}, "+2": {"nearest_atoms_Å": {"C": [2.08, 2.16, 2.21, 2.32, 2.33, 2.39], "Si": [2.24, 2.25, 2.26, 2.49, 2.55]}, "largest_move_of_a_host_atom_Å": 0.44, "the_cell's_moment_μB": 0, "highest_filled_orbital": {"eV": 0.88, "percent_on_the_guest": 31}, "lowest_empty_orbital": {"eV": 2.29, "percent_on_the_guest": 35}}, "+1": {"nearest_atoms_Å": {"C": [2.19, 2.2, 2.2, 2.3, 2.3, 2.3], "Si": [2.2, 2.21, 2.21, 2.55, 2.55, 2.56]}, "largest_move_of_a_host_atom_Å": 0.26, "the_cell's_moment_μB": 1, "moment_on_the_guest_μB": 0.5, "highest_filled_orbital": {"eV": 1.16, "percent_on_the_guest": 31}, "lowest_empty_orbital": {"eV": 2.65, "percent_on_the_guest": 33}}, "0": {"nearest_atoms_Å": {"C": [2.2, 2.21, 2.21, 2.31, 2.31, 2.31], "Si": [2.23, 2.23, 2.23, 2.45, 2.46, 2.46]}, "largest_move_of_a_host_atom_Å": 0.27, "the_cell's_moment_μB": 0, "highest_filled_orbital": {"eV": 1.53, "percent_on_the_guest": 35}, "lowest_empty_orbital": {"eV": 3.48, "percent_on_the_guest": 2}}}}, "DD-RSH-CAM": {"moments_and_shares": "Hirshfeld's and Voronoi's, in our DFT code", "by_charge": {"+4": {"nearest_atoms_Å": {"C": [1.85, 2.17, 2.17, 2.29, 2.29], "Si": [2.26]}, "largest_move_of_a_host_atom_Å": 0.63, "the_cell's_moment_μB": 0, "highest_filled_orbital": {"eV": 0.0, "percent_on_the_guest": 31}, "lowest_empty_orbital": {"eV": 2.18, "percent_on_the_guest": 29}}, "+3": {"nearest_atoms_Å": {"C": [1.98, 2.17, 2.17, 2.31, 2.31], "Si": [2.25, 2.33, 2.33]}, "largest_move_of_a_host_atom_Å": 0.53, "the_cell's_moment_μB": 1, "moment_on_the_guest_μB": 0.42, "highest_filled_orbital": {"eV": 0.55, "percent_on_the_guest": 29}, "lowest_empty_orbital": {"eV": 2.19, "percent_on_the_guest": 30}}, "+2": {"nearest_atoms_Å": {"C": [2.08, 2.16, 2.21, 2.32, 2.33, 2.39], "Si": [2.24, 2.25, 2.26, 2.49, 2.55]}, "largest_move_of_a_host_atom_Å": 0.44, "the_cell's_moment_μB": 0, "highest_filled_orbital": {"eV": 0.84, "percent_on_the_guest": 30}, "lowest_empty_orbital": {"eV": 2.55, "percent_on_the_guest": 34}}, "+1": {"nearest_atoms_Å": {"C": [2.19, 2.19, 2.19, 2.3, 2.3, 2.31], "Si": [2.21, 2.21, 2.21, 2.54, 2.54, 2.55]}, "largest_move_of_a_host_atom_Å": 0.26, "the_cell's_moment_μB": 1, "moment_on_the_guest_μB": 0.51, "highest_filled_orbital": {"eV": 1.14, "percent_on_the_guest": 30}, "lowest_empty_orbital": {"eV": 2.9, "percent_on_the_guest": 32}}, "0": {"nearest_atoms_Å": {"C": [2.2, 2.21, 2.21, 2.31, 2.31, 2.31], "Si": [2.22, 2.22, 2.23, 2.46, 2.46, 2.46]}, "largest_move_of_a_host_atom_Å": 0.27, "the_cell's_moment_μB": 0, "highest_filled_orbital": {"eV": 1.51, "percent_on_the_guest": 34}, "lowest_empty_orbital": {"eV": 3.7, "percent_on_the_guest": 2}}}}}, "structure": {"host": {"relaxed_in": "r²SCAN", "relaxed_by": "our DFT code", "cell": {"a": 3.078, "c": 10.077}, "sites": [["Si", "2a", 0, 0, 0], ["Si", "2b", "1/3", "2/3", 0.2501], ["C", "2a", 0, 0, 0.1874], ["C", "2b", "1/3", "2/3", 0.4381]], "starting_structure": "a calculated one from the Alexandria database"}, "defect_in_r²SCAN": {"supercell_vectors_Å": [[0.0, 0.0, 10.077], [9.233, 5.331, 0.0], [0.0, 10.662, 0.0]], "the_16_nearest_atoms_from_the_guest_by_charge_Å": {"+4": [["C", 1.29, 0.75, 1.12], ["C", -1.85, 0.7, 0.91], ["C", -0.32, -1.95, 0.91], ["Si", 1.4, 0.81, -1.59], ["C", -0.33, 1.6, -1.62], ["C", 1.22, -1.08, -1.62], ["Si", -2.03, 0.77, -1.1], ["Si", -0.34, -2.14, -1.1], ["Si", -0.4, 1.78, 1.68], ["Si", 1.35, -1.23, 1.68], ["C", -1.83, -1.06, -1.61], ["Si", -1.92, -1.11, 1.61], ["Si", -0.31, 3.41, -0.97], ["Si", 2.8, -1.97, -0.97], ["C", -0.31, 3.43, 0.92], ["C", 2.81, -1.98, 0.92]], "+3": [["C", 1.38, 0.8, 1.18], ["C", -1.77, 0.77, 1.01], ["C", -0.22, -1.92, 1.01], ["Si", 1.51, 0.87, -1.43], ["C", -0.21, 1.69, -1.59], ["C", 1.36, -1.02, -1.59], ["Si", -1.91, 0.87, -1.02], ["Si", -0.2, -2.09, -1.02], ["Si", -0.21, 1.8, 1.71], ["C", -1.7, -0.98, -1.54], ["Si", 1.46, -1.09, 1.71], ["Si", -1.81, -1.05, 1.68], ["Si", -0.18, 3.48, -0.92], ["Si", 2.92, -1.9, -0.92], ["C", -0.19, 3.48, 0.97], ["C", 2.92, -1.91, 0.97]], "+2": [["C", 1.5, 0.79, 1.24], ["C", -1.69, 0.79, 1.11], ["C", -0.11, -1.92, 1.09], ["Si", 1.61, 0.9, -1.28], ["Si", -1.8, 0.9, -1.02], ["Si", -0.1, -2.07, -0.94], ["C", -0.1, 1.74, -1.56], ["C", 1.47, -0.99, -1.54], ["C", -1.62, -0.97, -1.5], ["Si", -0.09, 1.78, 1.73], ["Si", 1.53, -1.03, 1.75], ["Si", -1.71, -1.03, 1.74], ["Si", -0.08, 3.5, -0.87], ["C", -0.09, 3.48, 1.01], ["Si", 3.01, -1.87, -0.87], ["C", 3.0, -1.88, 1.02]], "+1": [["C", 1.63, 0.94, 1.13], ["C", -0.01, -1.89, 1.11], ["C", -1.65, 0.94, 1.11], ["Si", -1.76, 1.01, -0.91], ["Si", -0.01, -2.03, -0.92], ["Si", 1.75, 1.01, -0.94], ["C", 0.0, 1.81, -1.46], ["C", 1.56, -0.9, -1.46], ["C", -1.57, -0.91, -1.46], ["Si", 1.59, -0.92, 1.73], ["Si", 0.0, 1.84, 1.73], ["Si", -1.6, -0.93, 1.73], ["Si", 3.09, -1.79, -0.83], ["Si", -0.01, 3.57, -0.83], ["Si", -3.1, -1.79, -0.83], ["C", 3.09, -1.79, 1.06]], "0": [["C", -1.69, 0.98, 1.02], ["C", 0.0, -1.96, 1.02], ["C", 1.7, 0.98, 1.02], ["Si", -1.77, 1.02, -0.92], ["Si", 1.78, 1.03, -0.91], ["Si", 0.0, -2.05, -0.92], ["C", 0.0, 1.8, -1.48], ["C", 1.56, -0.9, -1.48], ["C", -1.55, -0.9, -1.48], ["Si", -1.55, -0.9, 1.66], ["Si", 1.56, -0.9, 1.66], ["Si", 0.01, 1.8, 1.66], ["Si", 0.0, 3.56, -0.86], ["Si", -3.08, -1.78, -0.86], ["Si", 3.08, -1.78, -0.86], ["C", -3.08, -1.78, 1.02]]}}}, "notes": {"on all the methods": ["Charges from +6 to −2 were calculated, in a supercell of 96 atoms whose images lie 10.1 Å apart. There, at one mean-value k-point, away from Γ, VASP relaxed 136 defect structures with PBEsol, and then, with r²SCAN, the best at each charge that the defect held. A relaxation stops, often at its first step in the second functional, once it is predicted to gain under 4 meV more in the first or 8 meV in the second (16 after its first step), and that gain is counted. One that runs out of steps may have up to 50 meV left. The size correction (after Kumagai and Oba) uses a static permittivity of 9.8 to 10.4 by axis. Of the structures in PBEsol, 84 began from random places, at charges of +4, +3, +2, +1, 0, −1 and −2, and one of these came to no usable end. Where PBEsol left other forms near the best there, the lowest few were relaxed in r²SCAN too. That stage found no clearly lower state that is counted. After all that, three more structures were supplied, since other runs of ours suggested a lower state or a further stable charge. At +6 there was one from a separate search of ours for the same defect, in r²SCAN and HSE06, whose moves of the atoms were copied from a wider supercell. At +5 and +4 there were two that we had relaxed from the structure that was supplied at the next charge. Each was relaxed in r²SCAN in the first supercell and, if it was sound there, in the larger one, which decides. That lowered r²SCAN's own state by 0.72 eV at +6 and 0.53 eV at +5. At +4 it gave no clearly lower state that is counted in r²SCAN.", "But for what was supplied, only its likeliest places and some random ones were calculated, so a lower one may have been missed.", "A guest that takes a host atom's site, and leaves that atom between the others, can count as this defect too, but the search often misses such forms. The values aren't compared with those of the two as separate defects, which may cost less.", "Only the nearest neighbours are listed, so longer bonds may be left out.", "Every value leaves out spin–orbit coupling, which in r²SCAN hardly changes the host's gap. It is strong in the 5d shell of W, so any level or spin that involves that shell is less sure.", "The host was relaxed with its symmetry kept. On a coarser k-mesh that both codes took, VASP's gap with the supercell's PAW files differs from our DFT code's in HSE06 by +0.004 eV (+0.1%), and in DD-RSH-CAM by +0.027 eV (+0.8%).", "DD-RSH-CAM's share of exact exchange comes from the electronic permittivity in r²SCAN, and wasn't made self-consistent. Fitted to the screening in the random-phase approximation on r²SCAN's bands, its inverse range is 1.45 Å⁻¹.", "The search can still miss a lower structure. In 91 settled defects of a random sample, twelve further random starting structures at each charge that they held lowered the least energy at some Fermi level by over 0.1 eV in 11, in r²SCAN's first supercell. The median of those falls was 0.4 eV (17% of the gap), and the largest 1.9 eV. Counting unstable charges too, 27 of 424 states fell by over 0.1 eV. This record's values include no such further random structures.", "To scale any error here, 0.1 eV is 3.2% of this crystal's gap in HSE06. The tests and other runs of ours that the methods' notes cite mostly used earlier builds of the programs."], "on r²SCAN": ["Aligned by the mean electrostatic potential, HSE06's valence-band top lies 0.48 eV below r²SCAN's, and its conduction-band bottom 0.05 eV above r²SCAN's, whose gap is 2.61 eV with the supercell's settings. Unless it is said below, a deep level stays put while those edges move, so its depth changes by that edge's shift.", "With r²SCAN, VASP also relaxed the states that are stable or nearly so in a larger supercell, of 184 atoms whose images lie 13.0 Å apart, and corrected them likewise. That changed their energies by +0.04 eV at +6, −0.04 eV at +5, −0.13 eV at +4, −0.08 eV at +3, −0.07 eV at +2, −0.04 eV at +1, −0.04 eV at 0, −0.01 eV at −1 and −0.08 eV at −2. The results include those changes, while the structures and the relaxation that follows a capture are the first cell's. Any other charge takes the change of the nearest one that was repeated. Counting from the valence-band top, the first cell alone gave (+4/+3) at 0.17 eV; (+3/+2) at 0.70 eV; (+2/+1) at 1.34 eV; (+1/0) at 2.02 eV.", "No negative state was found to be stable in the gap (though the crossing (0/−1) lies only 0.13 eV inside the conduction band).", "At a charge of +4, it has 3 C at 1.87 to 2.18 Å and 1 Si at 2.26 Å. At a charge of +3, with one unpaired electron and 62% of the atoms' spin on one W, it has 5 C at 1.99 to 2.33 Å and 3 Si at 2.25 to 2.33 Å. At a charge of +2, it has 6 C at 2.09 to 2.42 Å and 5 Si at 2.24 to 2.54 Å. At a charge of +1, with one unpaired electron and 74% of the atoms' spin on one W, it has 6 C at 2.19 to 2.33 Å and 6 Si at 2.22 to 2.53 Å. At a charge of 0, it has 6 C at 2.20 to 2.33 Å and 6 Si at 2.24 to 2.45 Å.", "From its element at 0 K, whatever else that would form, it costs 0.15 eV less.", "At a charge of +2 the defect can capture an electron from the conduction-band bottom, which frees 1.77 eV. The atoms then move, by 2.6 amu^½ Å in mass-weighted distance, and give 0.44 eV to phonons, so the emission peaks at 1.33 eV. Of that relaxation, 0.10 eV is the correction for the cell's size, mostly for the ions' polarisation beyond it. The motion and its forces are only those within the cell. By the forces that set off that motion, the phonons' mean energy is 70 meV. That makes the band 0.41 eV wide at half its height in the cold, and 0.44 eV at 300 K. The two states' parabolas cross 1.0 eV up, which is the classical barrier to capture without light. Any error in HSE06's gap passes into these energies. Stiff modes rule the phonons' mean energy, and far softer ones the atoms' motion, so that Huang–Rhys factor can't be trusted. This isn't the light of a transition within W's own d or f shells, which wasn't calculated. In our tests of an earlier version of this method in GaN, emission peaks were 0.15 to 0.9 eV too low, or 4 to 26% of its gap.", "Where W has a partly filled d or f shell, its levels are less sure, since r²SCAN misplaces such a shell. That near the valence-band top, and at so high a charge, (+4/+3) may not lie in the gap at all, given the error of the correction for the cell's size.", "With the Fermi level at the valence-band top, the formation energy is 7.07 eV at a charge of +6. By these runs that charge is never stable, and in a larger cell the defect may not keep it.", "At a charge of +5, where it isn't stable, the last carriers may be the band's own, which only so small a cell holds near the defect. The size correction reaches 5.1 eV in the first supercell, so the energy at a charge of +5, +4 and +3 is less sure. The level (+4/+3) lies inside r²SCAN's own valence band, and would leave the gap if it moved with that edge to HSE06's. HSE06 often makes so wide a gap too narrow, by a few tenths of an eV or, in the widest, by over 2 eV, so levels may lie further from one edge or both than is given, and one just inside the true gap may be missed. The edges' error also passes into the formation energies of charged states, and of those with a shallow or localised carrier.", "The chemical potentials rest on energies at 0 K in r²SCAN, by our DFT code, of the elements, the host and any competing phases, each relaxed within its symmetry and searched for lower magnetic states in small cells. Those phases were picked from lists of known and predicted crystals by earlier calculations and learned potentials' estimates, so one may have been missed. Unmeasured cells that seem to be only the host with a little of the guest weren't counted."], "on HSE06": ["Our DFT code then relaxed the perfect cell and 15 of the defect's structures in HSE06, on the same lattice. The perfect cell's atoms hardly moved. The valence-band top and the gap of 3.14 eV are HSE06's by our DFT code for the crystal's own cell, whose atoms were relaxed likewise, but on a k-mesh and with its symmetry kept. That hardly changed the gap.", "At each structure's end our DFT code searched for a lower electronic state, with the net spin free. The atoms were held in that search, so it can miss a state that is lower only once they have moved. For the states that count it found none more than 0.03 eV lower.", "Last, this hybrid relaxed the defect straight from each supplied structure. At +6 and +5 that gave the state that counts, whose gain on relaxing is from there. At +4 that gave no clearly lower state that is counted.", "With r²SCAN, VASP also relaxed the states that are stable or nearly so in a larger supercell, of 184 atoms whose images lie 13.0 Å apart, and corrected them likewise. That changed their energies by +0.04 eV at +6, −0.04 eV at +5, −0.13 eV at +4, −0.08 eV at +3, −0.07 eV at +2, −0.04 eV at +1, −0.04 eV at 0, −0.01 eV at −1 and −0.08 eV at −2. HSE06 wasn't run in that cell, and its energies at those charges are given the same changes. Any other charge takes the change of the nearest one that was repeated.", "As the Fermi level rises through the gap, the defect's charge goes from +4 to +3, then +2, then +1, then 0. (+4/+3) lies 0.17 eV above the valence-band top and 2.97 eV below the conduction-band bottom. (+3/+2) lies 0.59 eV above the valence-band top and 2.55 eV below the conduction-band bottom. (+2/+1) lies 1.20 eV above the valence-band top and 1.93 eV below the conduction-band bottom. (+1/0) lies 1.93 eV above the valence-band top and 1.21 eV below the conduction-band bottom. No negative state was found to be stable in the gap (though the crossing (0/−1) lies only 0.18 eV inside the conduction band).", "At a charge of +4, it has 3 C at 1.86 to 2.17 Å and 1 Si at 2.26 Å. At a charge of +3, with one unpaired electron and 42% of the atoms' spin on one W, it has 5 C at 1.98 to 2.31 Å and 3 Si at 2.25 to 2.33 Å. At a charge of +2, it has 6 C at 2.08 to 2.39 Å and 4 Si at 2.24 to 2.49 Å. At a charge of +1, with one unpaired electron and 50% of the atoms' spin on one W, it has 6 C at 2.19 to 2.30 Å and 6 Si at 2.20 to 2.56 Å. At a charge of 0, it has 6 C at 2.20 to 2.31 Å and 6 Si at 2.23 to 2.46 Å.", "The defect's own relaxation in HSE06 gained 0.12 eV at +6, 0.01 eV at +5, 0.01 eV at +4, 0.01 eV at +3, 0.02 eV at +2, 0.02 eV at +1, 0.01 eV at 0, 0.01 eV at −1 and 0.01 eV at −2.", "At a charge of 0 the defect can capture a hole from the valence-band top, which frees 1.93 eV. The atoms then move, by 1.3 amu^½ Å in mass-weighted distance, and give 0.42 eV to phonons, so the emission peaks at 1.51 eV. Of that relaxation, 0.08 eV is the correction for the cell's size, mostly for the ions' polarisation beyond it. The motion and its forces are only those within the cell. By the forces that set off that motion, the phonons' mean energy is 77 meV, and so the Huang–Rhys factor is 5.4. That makes the band 0.43 eV wide at half its height in the cold, and 0.45 eV at 300 K. The two states' parabolas cross 1.4 eV up, which is the classical barrier to capture without light. Any error in HSE06's gap passes into these energies. Stiff modes rule the phonons' mean energy, so the Huang–Rhys factor is a lower bound. This isn't the light of a transition within W's own d or f shells, which wasn't calculated. This hybrid's light, as it's calculated here, wasn't checked against measurement.", "Where W has a partly filled d or f shell, its levels are less sure, since its starting structures and spins come mostly from semilocal functionals, and a hybrid too can misplace such a shell. That near the valence-band top, and at so high a charge, (+4/+3) may not lie in the gap at all, given the error of the correction for the cell's size.", "HSE06 often makes so wide a gap too narrow, by a few tenths of an eV or, in the widest, by over 2 eV, so levels may lie further from one edge or both than is given, and one just inside the true gap may be missed."], "on DD-RSH-CAM": ["Our DFT code then relaxed the perfect cell and 15 of the defect's structures in DD-RSH-CAM, on the same lattice. The perfect cell's atoms hardly moved. The valence-band top and the gap of 3.34 eV are DD-RSH-CAM's by our DFT code for the crystal's own cell, whose atoms were relaxed likewise, but on a k-mesh and with its symmetry kept. That hardly changed the gap. DD-RSH-CAM's share of exact exchange falls from 100% at short range to 15% at long range, which is the inverse of the crystal's electronic permittivity, and is half way between at 0.3 Å.", "At each structure's end our DFT code searched for a lower electronic state, with the net spin free. The atoms were held in that search, so it can miss a state that is lower only once they have moved. For the states that count it found none more than 0.03 eV lower.", "Last, this hybrid relaxed the defect straight from each supplied structure. At +6 and +5 that gave the state that counts, whose gain on relaxing is from there. At +4 that gave no clearly lower state that is counted.", "With r²SCAN, VASP also relaxed the states that are stable or nearly so in a larger supercell, of 184 atoms whose images lie 13.0 Å apart, and corrected them likewise. That changed their energies by +0.04 eV at +6, −0.04 eV at +5, −0.13 eV at +4, −0.08 eV at +3, −0.07 eV at +2, −0.04 eV at +1, −0.04 eV at 0, −0.01 eV at −1 and −0.08 eV at −2. DD-RSH-CAM wasn't run in that cell, and its energies at those charges are given the same changes. Any other charge takes the change of the nearest one that was repeated.", "No negative state was found to be stable in the gap (though the crossing (0/−2) lies only 0.01 eV inside the conduction band).", "That puts (+4/+3) 2.91 eV, (+3/+2) 2.43 eV, (+2/+1) 1.77 eV and (+1/0) 1.11 eV below HSE06's conduction-band bottom.", "At a charge of +4, it has 3 C at 1.85 to 2.17 Å and 1 Si at 2.26 Å. At a charge of +3, with one unpaired electron and 42% of the atoms' spin on one W, it has 5 C at 1.98 to 2.31 Å and 3 Si at 2.25 to 2.33 Å. At a charge of +2, it has 6 C at 2.08 to 2.39 Å and 4 Si at 2.24 to 2.49 Å. At a charge of +1, with one unpaired electron and 51% of the atoms' spin on one W, it has 6 C at 2.19 to 2.31 Å and 6 Si at 2.21 to 2.55 Å. At a charge of 0, it has 6 C at 2.20 to 2.31 Å and 6 Si at 2.22 to 2.46 Å.", "The defect's own relaxation in DD-RSH-CAM gained 0.12 eV at +6, 0.01 eV at +5, 0.01 eV at +4, 0.01 eV at +3, 0.02 eV at +2, 0.02 eV at +1, 0.01 eV at 0, 0.01 eV at −1 and 0.01 eV at −2.", "Of that relaxation, 0.10 eV is the correction for the cell's size, mostly for the ions' polarisation beyond it. The motion and its forces are only those within the cell. By the forces that set off that motion, the phonons' mean energy is 72 meV, and so the Huang–Rhys factor is 6.9. That makes the band 0.44 eV wide at half its height in the cold, and 0.47 eV at 300 K. The two states' parabolas cross 1.2 eV up, which is the classical barrier to capture without light. Any error in DD-RSH-CAM's gap passes into these energies. Stiff modes rule the phonons' mean energy, so the Huang–Rhys factor is a lower bound. This isn't the light of a transition within W's own d or f shells, which wasn't calculated. This hybrid's light, as it's calculated here, wasn't checked against measurement.", "Where W has a partly filled d or f shell, its levels are less sure, since its starting structures and spins come mostly from semilocal functionals, and a hybrid too can misplace such a shell. That near the valence-band top, and at so high a charge, (+4/+3) may not lie in the gap at all, given the error of the correction for the cell's size."]}, "run_times": ["HSE06 single point, with a search for lower states, in our DFT code (96 atoms): 147 s on 8 vCPUs (AMD EPYC).", "HSE06 relaxation, with a search for lower states, in our DFT code (96 atoms): 65 s on 8 vCPUs (AMD EPYC).", "HSE06 band edges of the host in our DFT code, 2 runs (8 atoms): 6 to 9 s each on 16 vCPUs (AMD EPYC).", "HSE06 relaxation of the host's own cell in our DFT code (8 atoms): 11 s on 8 vCPUs (AMD EPYC).", "HSE06 relaxation, with a search for lower states, in our DFT code, 12 runs (97 atoms): 12 to 28 s each on one H200.", "DD-RSH-CAM single point, with a search for lower states, in our DFT code (96 atoms): 237 s on 8 vCPUs (AMD EPYC).", "DD-RSH-CAM relaxation, with a search for lower states, in our DFT code (96 atoms): 75 s on 8 vCPUs (AMD EPYC).", "DD-RSH-CAM band edges of the host in our DFT code, 2 runs (8 atoms): 7 to 9 s each on 16 vCPUs (AMD EPYC).", "DD-RSH-CAM relaxation of the host's own cell in our DFT code (8 atoms): 19 s on 8 vCPUs (AMD EPYC).", "DD-RSH-CAM relaxation, with a search for lower states, in our DFT code, 12 runs (97 atoms): 20 to 55 s each on one H200.", "HSE06 relaxation, with a search for lower states, in our DFT code, 3 runs (97 atoms): 16 to 27 s each on one H100.", "HSE06 single point, with a search for lower states, in our DFT code (97 atoms): 20 s on one H200.", "DD-RSH-CAM relaxation, with a search for lower states, in our DFT code, 3 runs (97 atoms): 24 to 39 s each on one H100.", "DD-RSH-CAM single point, with a search for lower states, in our DFT code (97 atoms): 19 s on one H200.", "HSE06 single point of a reference in our DFT code (1 atoms): 16 s on 8 vCPUs (AMD EPYC).", "r²SCAN single point, with a search for lower states, in our DFT code, 6 runs (96 to 97 atoms): 39 to 137 s each on 8 vCPUs (AMD EPYC, Intel Xeon).", "r²SCAN single point of a reference in our DFT code (1 atoms): 4 s on 8 vCPUs (AMD EPYC).", "G₀W₀ of the host in our DFT code (8 atoms): 7 s on 16 vCPUs (AMD EPYC).", "G₀W₀ of a doped supercell in our DFT code, 3 runs (97 atoms): 36 to 88 s each on 16 vCPUs (AMD EPYC)."]}